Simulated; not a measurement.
{"formula": "Co2Mn3Fe(PO4)6", "space_group": "P1", "property": "refractive index and optical absorption", "method": {"name": "r²SCAN+U by independent particles, moved to HSE06's gap, without excitons, local fields, phonons or spin–orbit coupling", "program": "dft", "known_error": "We have no test on magnets, and in our tests on 54 other crystals with direct gaps over 1.2 eV, it missed the refractive index measured below the gap by 3% on average."}, "notes": ["The onsets share the error of HSE06's gap. In our tests on 44 magnetic insulators of 3d metals, HSE06 missed the measured gap, mostly an edge of absorption, by 0.7 eV on average, and was usually too wide.", "Coordinates of k are in the reciprocal axes of the conventional cell.", "The remaining notes are on the crystal's structure and ground state.", "In our tests on oxides, the gap in r²SCAN with a U missed measured ones by 0.5 eV on average, and was about as often too wide as too narrow.", "r²SCAN+U can choose the wrong magnetic order, or give one to a crystal that really has none.", "With a U, an order of the d orbitals can distort a crystal far more than it really does."], "caution": "Some of these results are doubtful; see the notes after them.", "structure": {"cell": {"a": 8.294, "b": 8.377, "c": 8.427, "alpha": 119.57, "beta": 90.34, "gamma": 119.02}, "sites": [["Co", "1a", 0, 0, 0], ["Co", "1a", 0.4953, 0.9961, 0.4946], ["Mn", "1a", 0.1337, 0.7081, 0.8516], ["Mn", "1a", 0.6392, 0.7124, 0.3544], ["Mn", "1a", 0.8543, 0.2803, 0.1369], ["Fe", "1a", 0.3541, 0.2846, 0.6388], ["P", "1a", 0.0363, 0.7795, 0.5312], ["P", "1a", 0.2467, 0.4972, 0.0402], ["P", "1a", 0.4595, 0.2144, 0.2488], ["P", "1a", 0.5406, 0.7938, 0.7477], ["P", "1a", 0.7466, 0.4958, 0.9574], ["P", "1a", 0.9461, 0.1962, 0.4468], ["O", "1a", 0.0434, 0.8088, 0.7287], ["O", "1a", 0.0806, 0.318, 0.061], ["O", "1a", 0.1093, 0.1713, 0.4788], ["O", "1a", 0.1931, 0.6306, 0.0086], ["O", "1a", 0.2361, 0.9548, 0.5477], ["O", "1a", 0.2609, 0.053, 0.0924], ["O", "1a", 0.3028, 0.3683, 0.8803], ["O", "1a", 0.3775, 0.8186, 0.8031], ["O", "1a", 0.4092, 0.6722, 0.2404], ["O", "1a", 0.4506, 0.1733, 0.4087], ["O", "1a", 0.5104, 0.5791, 0.6942], ["O", "1a", 0.5108, 0.4475, 0.3291], ["O", "1a", 0.5612, 0.8282, 0.5805], ["O", "1a", 0.5868, 0.313, 0.7609], ["O", "1a", 0.6149, 0.1817, 0.1708], ["O", "1a", 0.6758, 0.6091, 0.1162], ["O", "1a", 0.7427, 0.9794, 0.911], ["O", "1a", 0.7439, 0.0059, 0.4201], ["O", "1a", 0.8206, 0.3809, 0.9986], ["O", "1a", 0.8801, 0.8158, 0.4941], ["O", "1a", 0.9104, 0.6848, 0.948], ["O", "1a", 0.9295, 0.1645, 0.2466], ["O", "1a", 0.969, 0.4044, 0.6036], ["O", "1a", 0.992, 0.5539, 0.3714]], "relaxed_in": "r²SCAN+U (U = 2.3 eV on Co, 1.7 eV on Mn and 2.5 eV on Fe)", "starting_structure": "a calculated one from the Alexandria database"}, "values": {"refractive_index_at_long_wavelengths": 1.94, "electronic_permittivity": 3.76, "refractive_index_at_589_nm": 2.1, "refractive_index_at_589_nm_by_polarisation": {"at 36° from c": 2.03, "at 35° from a": 2.11, "nearly perpendicular to the ac plane": 2.17}, "birefringence_at_long_wavelengths": 0.05, "birefringence_at_589_nm": 0.135, "abbe_number": null, "onset_of_direct_absorption_at_1_per_μm_eV": 2.28, "onset_above_band_gap_eV": 0.19, "onset_of_direct_absorption_at_10_per_μm_eV": 2.62, "direct_absorption_at_589_nm_per_μm": 0, "efficiency_of_an_ideal_solar_cell_0.5_μm_thick_by_direct_absorption_percent": 15.1}, "ground_state": {"method": "r²SCAN+U", "program": "dft", "energy_above_hull_meV_per_atom": 26, "magnetic_order": "ferrimagnetic", "kind_of_order_is_decided_in_this_method": false}, "notes_on_the_results": {"notes": ["Every transition is moved up by 1.34 eV, which makes the least direct gap 2.17 eV, as in HSE06. The band gap in HSE06 is 2.09 eV, and without phonons nothing is absorbed between the two.", "The transition across r²SCAN+U's least direct gap, at a point near k = (0.01, 0.33, −0.01), is forbidden or nearly so: its Kane energy 2|p|²/m is under 0.01 eV. No transition at that point up to 3.0 eV higher has a mean Kane energy of 1 eV.", "Some polarisation reaches 1 per μm at 2.22 eV, and at 2.38 eV all of them do, a spread of 0.17 eV. The first polarisation lies at 42° from c and the last at 35° from b, 89° apart.", "Up to 9 eV, the mean ε₂, smoothed by 0.1 eV, has peaks of 1.7 at 2.7 eV, 2.3 at 3.8 eV and 2.9 at 5.0 eV.", "The mean index rises by 0.1472 from 656 to 486 nm, for an Abbe number of 7.5, which doesn't count, since the crystal absorbs at or near those wavelengths.", "Sunlight (AM1.5G) offers 12.6 mA/cm² above the band gap of 2.09 eV, of which a film 500 nm thick on a mirror, with no reflection at its front, absorbs 9.2 by direct transitions. With only the radiative loss of a perfect absorber with that gap, a film's efficiency would be 15.1%. That is as uncertain as the absorption near the edge.", "The shift exceeds the gap that it corrects, so the strength of the absorption near the edge is uncertain. Where that absorption is strong, the index is uncertain too, even at long wavelengths. In a magnet one shift for all transitions is crude, and those within an ion's own shell, which colour many such crystals, are missing.", "The remaining notes are on the crystal's structure and ground state.", "The crystal's relaxation began in space group R3 with 36 atoms in the primitive cell, and didn't keep that symmetry.", "The magnetic order is undecided, since the lowest states are too close to rank with confidence."]}, "run_times": {"this_property": ["HSE06 single point with band energies (36 atoms, 3×3×3 k-mesh, bands at 8 k-points, spin-polarised): 12 min on 16 vCPUs (Intel Xeon).", "r²SCAN+U single point with independent-particle optics (36 atoms, 120 k-points, 60-point k-mesh for the optics, 263 bands, k·p interpolation between the k-points, spin-polarised): 5.4 min on 16 vCPUs (AMD EPYC).", "r²SCAN+U single point with independent-particle optics (36 atoms, 120 k-points, 1 k-point for the optics, 75 empty bands, spin-polarised): 10 min on 16 vCPUs (AMD EPYC).", "Together these used 7.5 vCPU-hours."]}}